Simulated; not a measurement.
{"formula": "EuPt4In", "space_group": "F-43m", "property": "surface energy and work function", "of": {"face": "(1 1 0)", "termination": "half a plane of Pt, with EuPt2In at 1.34 Å beneath it as cut"}, "method": {"name": "r²SCAN on a slab", "program": "dft", "known_error": "In our r²SCAN tests on four faces of Fe and Ni, work functions were 0.25 to 1.0 eV too low, and Fe's mean surface energy matched measurement; other magnets' are untested."}, "notes": ["The slab was started in the crystal's magnetic order, and no other was tried at the face.", "The surface stress is rough: in our test on one face of a metal, it went from 0.8 to 1.9 N/m with the mesh and the thickness.", "The moments are sizes, for each element's outermost atoms, however deep those lie. Each is within a sphere whose radius is about 0.4 of its atom's shortest bond, so a change in that bond at the face changes the value by that alone.", "The cut leaves half of one plane on each side, and a face that ends in a whole plane can have very different values.", "The cut breaks 19.4 Eu–Pt (3.17 Å), 14.5 Pt–In (3.17 Å), 14.5 Pt–Pt (2.71 Å) and 4.8 Eu–In (3.31 Å) bonds per nm², for the two new faces together.", "The slab is bare and stoichiometric. A learned potential (PET-OMat) chose its cut and starting positions, from which r²SCAN relaxed it. A reconstruction may have been missed, and no other thickness was tried.", "The values leave out spin–orbit coupling.", "The remaining notes are on the crystal's structure and ground state.", "r²SCAN puts Eu's filled 4f levels too high, which narrows the gap of a compound of divalent Eu or closes it, and its volume can be 5% too small. It also binds trivalent Eu too weakly, by about 0.6 eV for each Eu atom beyond its usual error, in our test against measurement.", "r²SCAN can choose the wrong magnetic order in a metal."], "caution": "Some of these results are doubtful; see the notes after them.", "values": {"surface_energy_J_per_m2": 1.29, "work_function_eV": 4.04, "tensile_surface_stress_averaged_over_directions_N_per_m": 1.1, "outer_atoms_move_out_from_slab_middle_A": {"Pt": -0.15}, "moment_within_spheres_of_topmost_atoms_μB": {"Eu": 6.72}, "their_moment_within_spheres_in_the_crystal_μB": {"Eu": 6.67}}, "structure": {"cell": {"a": 7.64}, "sites": [["Eu", "4a", 0, 0, 0], ["Pt", "16e", 0.6244, 0.6244, 0.6244], ["In", "4c", 0.25, 0.25, 0.25]], "relaxed_in": "r²SCAN", "starting_structure": "a calculated one from the Materials Project", "slab": {"atoms": 24, "thickness_A": 10.8, "surface_cell": {"a": 5.4, "b": 7.64, "gamma": 90.0}}}, "ground_state": {"method": "r²SCAN", "program": "dft", "energy_above_hull_meV_per_atom": 13, "magnetic_order": "ferromagnetic"}, "notes_on_the_results": {"notes": ["Relaxing moves In atoms by up to 1.5 Å, so the values are of a face that has rearranged, and may no longer end as it was cut.", "Another cut of this face gives 1.4 J/m², as the mean of its two sides.", "The remaining notes are on the crystal's structure and ground state.", "Spin–orbit coupling takes the ground state's density of states at the Fermi level from 0.58 to 0.85 per eV per atom. So large a change may come from a sharp peak, and is then unreliable."]}, "run_times": {"this_property": ["The learned potential PET-OMat, first guess at the structure, which DFT may not use (6 atoms): 7 s on 4 vCPUs (AMD EPYC).", "The learned potential PET-OMat, screening and relaxations of candidate slabs, 3 runs (at most 96 atoms): from 45 s (1 face) to 2.2 min (7 faces) on 16 vCPUs (AMD EPYC), summing to 3.8 min.", "r²SCAN relaxation in a fixed cell, 7 runs (spin-polarised, cell with vacuum): from 40 s (18 atoms, 49 k-points, 4 steps) to 3.4 min (36 atoms, 25 k-points, 6 steps) on 16 vCPUs (Intel Xeon), summing to 16 min.", "r²SCAN single point, 9 runs (spin-polarised): from 50 s (18 atoms, 100 k-points, cell with vacuum) to 6.0 min (12 atoms, 900 k-points) on 16 vCPUs (Intel Xeon), summing to 30 min.", "r²SCAN single point, 3 runs (6 atoms, spin-polarised): from 2.3 min (1,500 k-points) to 3.1 min (1,920 k-points) on 4 vCPUs (Intel Xeon), summing to 7.9 min.", "Together these used 14 vCPU-hours.", "These runs were for 7 cuts of its faces together."]}}